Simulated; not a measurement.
{"title": "GeCl₂ leaving (*Ge)GeCl₃, on Si₀.₅Ge₀.₅(100)-(2×1), with one Cl on each dimer atom (after 2 HCl), at site 3", "sort": "elimination of a divalent product", "process": "chemical etching, by neutral molecules or atoms in a vacuum, with no ions, light or solvent", "equation": "(*Ge)GeCl₃ → *GeCl + GeCl₂(g)", "notation": "A star marks an atom that is bound to the rest of the solid, a dot a dangling bond, and (g) one molecule or atom in the gas.", "surface": "Si₀.₅Ge₀.₅(100)-(2×1), with one Cl on each dimer atom. The surface had already been through (*Ge)₂(*SiCl)GeCl + HCl(g) → (*Ge)₂GeCl₂ + *SiHCl. Then came (*Ge)₂GeCl₂ + HCl(g) → (*Ge)GeCl₃ + *GeH. Each earlier step gave the lowest such product that a search found, whatever its barrier.", "series": [{"series": "A surface atom hands back one end group and leaves with two (the atom's end groups: Cl₃; the atom's bonds to the solid: 1; the earlier steps: 2 × HCl; the group that moves: Cl)", "what_changes": "the surface and its site", "here": "Si₀.₅Ge₀.₅(100)-(2×1), with one Cl on each dimer atom; site 3; (*Ge)GeCl₃"}], "method": {"slab": "The slab was cut from the bulk crystal, with 7 atomic layers and an H-capped back. The lowest 2 layers and their H are held. For this record DFT relaxed all but the 32 held atoms of the slab's 84 (Ge₂₈Si₂₈H₁₈Cl₁₀), in a periodic cell of 11.07 by 11.07 Å at 90° (1.22 nm²) that is 27.5 Å high. The cell's sides and the held atoms' places were set beforehand, with our DFT code, another plane-wave PAW code.", "dft": "Plane-wave PAW DFT in VASP 6.6.1, with a cutoff of 500 eV, a 2×2 mesh of k-points shifted from Γ by 0.5 and 0.5 of a step, Gaussian smearing of 0.01 eV and a dipole correction. Each gas is one molecule in a box, at the same cutoff. The PAW datasets are VASP's Cl_h, Ge_GW, Ge_d, H_GW and Si, whose projectors are applied in real space on slabs. Of an element's two, the one with the d shell as valence is for its atoms in the bonds that the search named, those that leave, those bound to N, O or F before the step, and a gas's. Structures were converged on r²SCAN+rVV10's own forces, to 0.03 eV/Å unless a doubt says otherwise, by our optimiser, in which a learned potential only chooses the next point. Each energy is then a single point from a fresh start, with its total moment held at a whole number. Where a closed shell on a slab had orbitals that polarise easily, or a narrow gap, a start with opposed moments was tried too, and a triplet if that won, if the gap was narrow or, in r²SCAN+rVV10, if one atom had filled and empty levels close together. A molecule with a small gap was tried at other total moments. Other methods began from r²SCAN+rVV10's moments, and on a slab kept an open shell's total. The lowest state is given, and that search can miss a lower one. The values in HSE06-D3(BJ), rev-vdW-DF2 and RPBE are such single points on r²SCAN+rVV10's structures, and not those methods' own minima or saddles. RPBE has no dispersion term, so can put a state that dispersion binds, as it does a large adsorbed molecule, far too high. Short launches in RPBE start each run, seed its spins, and print the charges of r²SCAN+rVV10's orbitals, which they then hold still. Their energies and forces, of which VASP can warn, aren't used. HSE06's exact exchange is on VASP's coarser grid (PRECFOCK = Fast), which by an estimate puts about 1% of such cases off by 0.02 to 0.05 eV, or over 10% of a small value.", "search": "Paths were searched with the potential PET-MAD (PET-MAD-S 1.6, learned from r²SCAN without spin), with D3(BJ) added. From 3 choices of reacting atoms it relaxed 102 poses with the bonds half made, tried to climb from 8 of them to saddles, and drove the bonds from 10 other starts, and found 18 paths, repeats included. 4 of the lowest paths were then tried in DFT. The record gives the lowest, preferring those without side reactions. Each saddle has a negative curvature in DFT, and was followed down on both sides. A lower path, or another reaction altogether, may exist. Beside those counts, a second search from 28 new starts, with another learned potential, offered DFT two further paths. The path that is given came from it. The lowest product was also sought by a second search, from new starts.", "clusters": "A value “on a cluster” is the slab's in HSE06-D3(BJ), plus the named method's less HSE06-D3(BJ)'s on H9Cl3Ge4Si, which is cut from each structure around the reacting atoms, with H on its 9 cut bonds. A gas is its own cluster. Those runs are PySCF's, all-electron and scalar-relativistic (X2C), with density fitting and no counterpoise correction. The functionals are in x2c-TZVPPall with added diffuse functions, and the VV10 and rVV10 terms are evaluated on densities that were converged without them. Whatever the cluster leaves out, such as most of a molecule's binding by dispersion, stays the hybrid's. As a test of the cut, the change from r²SCAN+rVV10 to HSE06-D3(BJ) in the barrier differs by 0.04 eV between cluster and slab, or 4% of that value. In six steps of deposition, ωB97M-V's values on a cluster lay a mean 0.07 eV (6%) from its values on the whole slab in our DFT code, mostly binding more, and 0.19 eV (25%) for one adsorption.", "zero_point_terms": "They are harmonic, from the vibrations of 8 atoms at and around the reacting bonds, with all the others held. DFT's are from central differences of 0.03 Å, which soften the turning of an X–H, so that a free H₂'s or HF's reads up to about 200i cm⁻¹. "}, "known_errors": ["Against seven measured activation energies of eliminations from silanes, halodisilanes and germanes in the gas, r²SCAN+rVV10 with zero-point terms was off by 0.18 eV on average (8%), and missed our mark on the changes between like reactions (0.28 eV off, or about 100% of their mean size). On those molecules ωB97M-V (7%) and CCSD(T) (5%) met our marks. Taking SiF₂, SiCl₂, GeCl₂ or GeBr₂ out of a whole dimer on a perfect (100) terrace needed about twice the energy that their measured desorption temperatures imply (2.1 eV or 93% more, for an assumed prefactor of 10¹⁴ per second), which missed our mark, so a real face probably loses them by another route. These checks, and any counts of repeated searches, are from calculations in our DFT code, another code. The quickest 26 of 28 steps that were searched afresh in both codes had the same sort of outcome, though in one a search found only a part of the path. Their r²SCAN+rVV10 barriers and other energies differed by a mean 0.018 eV (under 2%), and by at most 0.05 eV but for two reaction energies (0.13 and 0.28 eV), whose searches probably found different products. The other 2 weren't compared.", "In a random 44 steps with a whole barrier, a harder search from another seed moved that by a mean 0.04 eV (3%), and lowered no highest saddle by over 0.05 eV, but in two it found only a barrier 0.3 or 0.5 eV (5 or 48%) higher. Of eight with a partial or stray path, it lowered one by 1.05 eV (75% of those barriers' mean). Of 11 with no barrier, it gave a saddle in one. ", "Energies are electronic ones, extrapolated to no smearing, with no zero-point, thermal or entropy terms and no spin–orbit coupling. They hold for this slab and coverage, and the slab's size wasn't varied for this case.", "A surface that earlier steps prepared may not be in its lowest form. ", "The earlier steps leave the group in a pit, where its neighbours' new atoms can press on it, and its leaving relieves that strain. "], "doubts": ["The alloy is one random arrangement, with each layer half Ge and every dimer Si–Ge, whereas Ge gathers at a real face.", "Some of these results are doubtful; see the notes after them."], "reacting_bonds": {"mechanism_searched": "The reacting Ge atom hands Cl to the Ge atom below it, and leaves.", "site_and_mechanism": "directly", "bonds_to_form": ["Ge44–Cl76"], "bonds_to_break": ["Ge52–Cl76", "Ge52–Ge44"]}, "outcome": "One saddle was found on the path.", "values": [{"quantity": "barrier", "definition": "The energy of the saddle less that of the surface before the step.", "eV": {"r²SCAN+rVV10": 1.0, "HSE06-D3(BJ)": 1.06, "rev-vdW-DF2": 0.71, "RPBE": 0.7, "ωB97M-V on a cluster": 1.04}, "agreement": "The slab's 3 methods with dispersion span 0.35 eV, or 35% of r²SCAN+rVV10's value.", "zero_point_term_to_add_eV": {"r²SCAN+rVV10": -0.03}}, {"quantity": "reverse barrier", "definition": "The energy of the saddle less that of the path's end.", "eV": {"r²SCAN+rVV10": 0.84, "HSE06-D3(BJ)": 0.93, "rev-vdW-DF2": 0.78, "RPBE": 1.41, "ωB97M-V on a cluster": 1.08}, "agreement": "The slab's 3 methods with dispersion span 0.15 eV, or 18% of r²SCAN+rVV10's value.", "zero_point_term_to_add_eV": {"r²SCAN+rVV10": 0.0}}, {"quantity": "reaction energy", "definition": "The energy of the products apart less that of the surface before the step. It's negative where the step releases energy. The surface after was relaxed from this path's end, and may not be in its lowest form.", "eV": {"r²SCAN+rVV10": 0.59, "HSE06-D3(BJ)": 0.69, "rev-vdW-DF2": 0.31, "RPBE": -1.03, "ωB97M-V on a cluster": 0.48}, "agreement": "The slab's 3 methods with dispersion agree on the sign, and span 0.38 eV, or 64% of r²SCAN+rVV10's value. RPBE, without dispersion, has the opposite sign to r²SCAN+rVV10.", "zero_point_term_to_add_eV": {"r²SCAN+rVV10": -0.05}}, {"quantity": "reaction energy before anything leaves", "definition": "The energy of the path's end less that of the surface before the step.", "eV": {"r²SCAN+rVV10": 0.16, "HSE06-D3(BJ)": 0.12, "rev-vdW-DF2": -0.07, "RPBE": -0.72, "ωB97M-V on a cluster": -0.04}, "agreement": "The slab's 3 methods with dispersion disagree on the sign, and span 0.23 eV, or 144% of r²SCAN+rVV10's value. RPBE, without dispersion, has the opposite sign to r²SCAN+rVV10. ωB97M-V on a cluster has the opposite sign to r²SCAN+rVV10.", "zero_point_term_to_add_eV": {"r²SCAN+rVV10": -0.03}}, {"quantity": "desorption energy of what leaves", "definition": "The energy of the products apart less that of the path's end. It includes the surface's relaxation afterwards, and no barrier to it was searched for.", "eV": {"r²SCAN+rVV10": 0.43, "HSE06-D3(BJ)": 0.57, "rev-vdW-DF2": 0.39, "RPBE": -0.32, "ωB97M-V on a cluster": 0.52}, "agreement": "The slab's 3 methods with dispersion agree on the sign, and span 0.18 eV, or 42% of r²SCAN+rVV10's value. RPBE, without dispersion, has the opposite sign to r²SCAN+rVV10.", "zero_point_term_to_add_eV": {"r²SCAN+rVV10": -0.01}}], "rate_constants": {"about": "log₁₀ of rates in s⁻¹ over one saddle at one site, by harmonic transition-state theory. Each takes its method's energies, and r²SCAN+rVV10's quantum vibrations of the atoms that the zero-point terms cover, with those under 50 cm⁻¹ raised to that. The spread is that of the methods with dispersion. It isn't the whole error, since tunnelling, other paths, anharmonic motion and the other atoms' entropy are left out. None is given where a barrier is too low for the theory, or from a molecule that the method binds by under 3kT. They haven't been checked against measurements, and aren't rates of growth or etching.", "tables": [{"of": "From the surface before the step over the saddle.", "rates": [{"celsius": 25, "log10_per_second": {"r²SCAN+rVV10": -3.4, "HSE06-D3(BJ)": -4.4, "rev-vdW-DF2": 1.5, "RPBE": 1.7, "ωB97M-V on a cluster": -4.1}, "spread_in_decades": 5.9}, {"celsius": 250, "log10_per_second": {"r²SCAN+rVV10": 3.8, "HSE06-D3(BJ)": 3.3, "rev-vdW-DF2": 6.6, "RPBE": 6.7, "ωB97M-V on a cluster": 3.4}, "spread_in_decades": 3.3}, {"celsius": 600, "log10_per_second": {"r²SCAN+rVV10": 7.6, "HSE06-D3(BJ)": 7.3, "rev-vdW-DF2": 9.3, "RPBE": 9.4, "ωB97M-V on a cluster": 7.4}, "spread_in_decades": 2.0}]}, {"of": "Backwards from the path's end over the saddle.", "rates": [{"celsius": 25, "log10_per_second": {"r²SCAN+rVV10": -2.5, "HSE06-D3(BJ)": -4.1, "rev-vdW-DF2": -1.5, "RPBE": null, "ωB97M-V on a cluster": -6.6}, "spread_in_decades": 5.1}, {"celsius": 250, "log10_per_second": {"r²SCAN+rVV10": 3.6, "HSE06-D3(BJ)": 2.7, "rev-vdW-DF2": 4.2, "RPBE": null, "ωB97M-V on a cluster": 1.3}, "spread_in_decades": 2.9}, {"celsius": 600, "log10_per_second": {"r²SCAN+rVV10": 6.8, "HSE06-D3(BJ)": 6.3, "rev-vdW-DF2": 7.2, "RPBE": null, "ωB97M-V on a cluster": 5.4}, "spread_in_decades": 1.8}]}]}, "notes": ["A separate search over sites and conformers found no product of this equation alone that lies more than 0.05 eV below this path's."], "states": {"about": "All of these are r²SCAN+rVV10's, unless a key names another method. An atom's number is its place in the cell, and a bonded neighbour is any atom within about 1.3 times the sum of the covalent radii, which at a saddle can be a mere contact. Energies count from the surface before the step, with any arriving gas far away. An imaginary wavenumber is from DFT's curvature along a direction that the optimiser's model gave, so its size is roughly a lower limit. A slab's gap and edges are those of the whole thin slab at its k-points, surface states and underside included, so they aren't the material's own. Those points omit Γ, so they can overstate even the slab's gap, and serve only to compare states. Where a molecule has no bound empty level, its LUMO is a state of its box. The dipole is the whole cell's, and is positive where its positive end is on top. Bader's charges are left out where their basins were doubtful, and on a slab with covalent bonds between like atoms, where their signs can mislead. Hirshfeld's are on another scale, and are usually several times smaller. ", "in_order": [{"state": "the surface before the step", "is": "a minimum", "energy_eV": 0.0, "lengths_Å": {"Ge44–Cl76": 3.49, "Ge52–Cl76": 2.15, "Ge52–Ge44": 2.49}, "bonded_neighbours_Å": {"Ge44": "Si51 2.43, Ge39 2.48, Ge36 2.48, Ge52 2.49", "Ge52": "Cl83 2.15, Cl76 2.15, Cl81 2.16, Ge44 2.49", "Cl76": "Ge52 2.15"}, "hirshfeld_charges_e": {"Ge44": 0.02, "Ge52": 0.29, "Cl76": -0.1}, "gap_eV": {"r²SCAN+rVV10": 1.65, "HSE06-D3(BJ)": 2.06}, "band_edges_from_the_vacuum_eV": {"r²SCAN+rVV10": {"highest_filled": -6.39, "lowest_empty": -4.73}, "HSE06-D3(BJ)": {"highest_filled": -6.66, "lowest_empty": -4.6}}, "dipole_e_Å": -0.92}, {"state": "the path's start", "is": "a minimum", "energy_eV": 0.0, "lengths_Å": {"Ge44–Cl76": 3.49, "Ge52–Cl76": 2.16, "Ge52–Ge44": 2.49}}, {"state": "the saddle", "is": "a saddle", "energy_eV": 1.0, "lengths_Å": {"Ge44–Cl76": 2.47, "Ge52–Cl76": 2.52, "Ge52–Ge44": 2.91}, "angles_deg": {"Ge52–Cl76–Ge44": 71, "Ge52–Ge44–Cl76": 55}, "bonded_neighbours_Å": {"Ge44": "Si51 2.40, Cl76 2.47, Ge39 2.47, Ge36 2.52", "Ge52": "Cl81 2.18, Cl83 2.19, Cl76 2.52", "Cl76": "Ge44 2.47, Ge52 2.52"}, "hirshfeld_charges_e": {"Ge44": 0.1, "Ge52": 0.24, "Cl76": -0.09}, "gap_eV": {"r²SCAN+rVV10": 1.31, "HSE06-D3(BJ)": 1.71}, "dipole_e_Å": -1.05}, {"state": "the path's end", "is": "a minimum", "energy_eV": 0.16, "lengths_Å": {"Ge44–Cl76": 2.23, "Ge52–Cl76": 3.26, "Ge52–Ge44": 4.52}, "bonded_neighbours_Å": {"Ge44": "Cl76 2.23, Si51 2.39, Ge39 2.44, Ge36 2.49", "Ge52": "Cl81 2.18, Cl83 2.21", "Cl76": "Ge44 2.23"}, "hirshfeld_charges_e": {"Ge44": 0.1, "Ge52": 0.28, "Cl76": -0.07}, "gap_eV": {"r²SCAN+rVV10": 1.67, "HSE06-D3(BJ)": 2.09}, "dipole_e_Å": -1.17}, {"state": "the surface after the step", "is": "a minimum", "lengths_Å": {"Ge44–Cl76": 2.21}, "bonded_neighbours_Å": {"Ge44": "Cl76 2.21, Si51 2.39, Ge39 2.44, Ge36 2.49", "Cl76": "Ge44 2.21"}, "hirshfeld_charges_e": {"Ge44": 0.1, "Cl76": -0.09}, "gap_eV": {"r²SCAN+rVV10": 1.68, "HSE06-D3(BJ)": 2.1}, "band_edges_from_the_vacuum_eV": {"r²SCAN+rVV10": {"highest_filled": -6.32, "lowest_empty": -4.64}, "HSE06-D3(BJ)": {"highest_filled": -6.62, "lowest_empty": -4.52}}, "dipole_e_Å": -0.87}, {"state": "the leaving gas", "is": "a molecule of GeCl₂", "bonded_neighbours_Å": {"Ge52": "Cl81 2.18, Cl83 2.18"}, "hirshfeld_charges_e": {"Ge52": 0.36}, "homo_lumo_gap_eV": {"r²SCAN+rVV10": 3.6, "HSE06-D3(BJ)": 4.35}}]}, "structures": {"about": "Positions in Å of the reacting groups and the atoms that hold them, with the vacuum along +z. The minima and saddles are r²SCAN+rVV10's. The slab is periodic in its plane, so two bonded atoms may be printed a cell apart.", "the path's start": "Ge36 5.60 2.79 12.51; Ge39 8.33 -0.04 12.70; Ge44 6.77 1.28 14.10; Si51 4.80 0.35 15.17; Ge52 7.75 1.83 16.31; Cl76 8.13 -0.19 16.96; Cl81 6.28 2.68 17.64; Cl83 9.57 2.83 16.87", "the saddle": "Ge36 5.64 2.80 12.53; Ge39 8.32 -0.06 12.60; Ge44 6.75 1.14 14.08; Si51 4.80 0.31 15.20; Ge52 7.00 2.72 16.51; Cl76 8.23 0.59 15.98; Cl81 5.87 2.56 18.36; Cl83 8.81 3.65 17.33", "the path's end": "Ge36 5.63 2.81 12.52; Ge39 8.32 -0.07 12.57; Ge44 6.76 1.16 14.00; Si51 4.84 0.34 15.16; Ge52 6.10 3.05 18.05; Cl76 7.97 1.60 15.81; Cl81 6.05 1.95 19.93; Cl83 7.86 4.33 18.41"}, "notes_on_the_results": {"doubts": ["The layer is crowded, with a Cl of the reacting atom 3.16 Å from another atom's, and the energies include that strain or its relief."]}, "run_times": ["search for the lowest product with the learned potential PET-MAD and D3(BJ), 3 runs (82 to 84 atoms): 138 to 197 s each on 16 vCPUs (AMD EPYC, Intel Xeon).", "relaxations with the learned potential PET-MAD and D3(BJ) (84 atoms): 108 s on 8 vCPUs (AMD EPYC).", "search for the step's paths with the learned potential PET-MAD and D3(BJ) (84 atoms): 775 s on 16 vCPUs (AMD EPYC).", "starts for a second search with the learned potential PET-MAD and D3(BJ) (84 atoms): 344 s on 8 vCPUs (AMD EPYC).", "searches for saddles and their ends with a learned potential, and not DFT (84 atoms): 33 s on one shared H100.", "single points on a second search's paths with the learned potential PET-MAD and D3(BJ) (84 atoms): 50 s on 4 vCPUs (AMD EPYC).", "first guesses at the step's saddles with the learned potential PET-MAD and D3(BJ) (84 atoms): 357 s on 16 vCPUs (AMD EPYC).", "relaxations with a learned potential, and not DFT (81 atoms): 9 s on one shared H100.", "checks of the proposed structures with the learned potential PET-MAD and D3(BJ) (84 atoms): 31 s on 8 vCPUs (AMD EPYC).", "single points of a molecule or a capped cluster in HSE06-D3(BJ), ωB97M-V, r²SCAN+rVV10, in a triple-zeta basis, in PySCF, 3 runs (17 atoms): 152 to 184 s each on 16 vCPUs (AMD EPYC, Intel Xeon).", "single points of a molecule or a capped cluster in HSE06-D3(BJ), ωB97M-V, r²SCAN+rVV10, in a triple-zeta basis, in PySCF, 2 runs (3 to 14 atoms): 24 to 82 s each on 8 vCPUs (AMD EPYC)."]}